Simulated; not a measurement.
{"material": "amorphous Ga₀.₈Ge₀.₂O₁.₆ on Si", "family": "amorphous insulators on silicon, germanium and other cubic channels", "design": {"channel": "Si", "host": "Ga", "guest": "Ge", "share": 0.2, "nitrogen": 0}, "what": "one cell of amorphous Ga₀.₈Ge₀.₂O₁.₆", "formula": "Ga36Ge9O72", "method": "Quenched from the melt with the learned potential PET-MAD, which also gave the vibrations, and relaxed with its cell in r²SCAN (our DFT code). The gap with vibrations is from one snapshot, so its difference from the gap at rest is noisy. A gap is at Γ. It passes over one filled level for every 20 anions, and up to as many empty ones that are spread over fewer than ten atoms. The optical permittivity is from r²SCAN in VASP.", "check_against_measurements": {"summary": "This method failed its check, against internal photoemission from one group on 12 channels and photoemission from seven groups on silicon. Between channels, a change in the insulator's conduction edge over the channel's valence edge was 0.68 eV off (root mean square), where 0.5 was allowed and predicting no change gives 0.70. A change of insulator was 0.69 eV off for electrons, against 0.64, and 0.87 for holes, against 0.92. Without silica, both were about twice as far off as predicting no change. Against internal photoemission, the conduction edges of insulators other than silica lay 0.5 eV too low on silicon, on average, and 0.5 eV too high on germanium. Barriers for holes were 0.7 eV too high on average, and Al₂O₃'s and HfO₂'s on silicon 0.9 to 2.3 eV too high. Nine of the alloy channels weren't compared, SiGe among them. The channel's gap, which the barrier for electrons subtracts, is unchecked, as are the density, the permittivity and the bonds.", "properties": {}}, "caveats": ["By our own rule, a cell is partly crystallised if its cations' strongest Bragg peak is over half a perfect crystal's. Glassy ones have 0.15 to 0.4 of it, and some lie between.", "The hybrid's gaps of these glasses can miss those of real films by about 2 eV either way. Silica's is 9.9 eV against a measured 8.9 (Afanas'ev and Stesmans, 2000)."], "quench_ps": 15.3, "partly_crystallised": false, "density_g_cm3": 5.006, "optical_permittivity_zz": 3.389, "gap_ev": {"r2scan": 2.633, "hse06": 3.78, "dielectric_dependent_pbe0": 4.976, "dielectric_dependent_pbe0_with_vibrations": 4.785}, "cations": {"Ga": {"anions_around": 4.611, "median_bond_angstrom": 1.904}, "Ge": {"anions_around": 4.667, "median_bond_angstrom": 1.806}}, "largest_force_left_ev_angstrom": 0.025, "structure_from_learned_potential": {"lattice_angstrom": [[11.268, 0.0, 0.0], [0.0, 11.268, 0.0], [0.0, 0.0, 11.268]], "sites_fractional": [["O", 0.2962, 0.6593, 0.8041], ["Ga", 0.1433, 0.2952, 0.223], ["O", 0.6142, 0.0454, 0.1449], ["O", 0.7437, 0.8791, 0.2344], ["Ga", 0.8814, 0.285, 0.1871], ["O", 0.8068, 0.6171, 0.2423], ["Ga", 0.891, 0.0574, 0.9104], ["O", 0.6461, 0.5731, 0.0079], ["O", 0.0364, 0.4071, 0.5215], ["Ga", 0.2926, 0.5873, 0.9462], ["O", 0.3809, 0.2087, 0.5751], ["O", 0.2027, 0.0557, 0.5094], ["O", 0.4422, 0.5785, 0.1985], ["O", 0.5394, 0.239, 0.4041], ["O", 0.2847, 0.7136, 0.059], ["O", 0.4026, 0.6498, 0.5021], ["O", 0.9585, 0.9453, 0.1683], ["O", 0.4037, 0.4693, 0.9764], ["Ga", 0.5511, 0.2275, 0.5635], ["Ga", 0.6054, 0.9533, 0.9812], ["O", 0.6918, 0.2225, 0.9813], ["O", 0.6009, 0.1235, 0.6724], ["O", 0.3304, 0.9352, 0.2073], ["O", 0.241, 0.1078, 0.7666], ["O", 0.1324, 0.0131, 0.3085], ["Ga", 0.6329, 0.3511, 0.3244], ["Ge", 0.0078, 0.8794, 0.7204], ["O", 0.9018, 0.5108, 0.9312], ["Ga", 0.6427, 0.7232, 0.7264], ["Ga", 0.1026, 0.1998, 0.8463], ["O", 0.4032, 0.9576, 0.7436], ["Ga", 0.9264, 0.5882, 0.7846], ["O", 0.1701, 0.6191, 0.5804], ["Ga", 0.2448, 0.6722, 0.4456], ["Ga", 0.6086, 0.2133, 0.1212], ["O", 0.3643, 0.1147, 0.3087], ["O", 0.8461, 0.7241, 0.0481], ["Ga", 0.0494, 0.4171, 0.9801], ["O", 0.1878, 0.2584, 0.384], ["Ge", 0.0924, 0.1297, 0.4138], ["O", 0.0514, 0.0771, 0.9481], ["O", 0.5673, 0.3867, 0.5969], ["O", 0.9437, 0.7957, 0.6092], ["Ga", 0.0402, 0.0816, 0.1233], ["O", 0.7409, 0.6976, 0.4817], ["Ga", 0.0652, 0.8634, 0.3068], ["O", 0.8367, 0.4926, 0.662], ["Ga", 0.8065, 0.8037, 0.9123], ["O", 0.3768, 0.9185, 0.5144], ["Ga", 0.3789, 0.0744, 0.8614], ["Ga", 0.5834, 0.8898, 0.2245], ["O", 0.8171, 0.2559, 0.6015], ["O", 0.9222, 0.8198, 0.3662], ["O", 0.9567, 0.1341, 0.4807], ["O", 0.5907, 0.8325, 0.6129], ["Ga", 0.5319, 0.5012, 0.0865], ["Ga", 0.4861, 0.7973, 0.4921], ["O", 0.3977, 0.2507, 0.8342], ["O", 0.3164, 0.4253, 0.6516], ["O", 0.821, 0.4373, 0.4186], ["O", 0.6355, 0.8538, 0.8349], ["O", 0.2039, 0.8143, 0.3867], ["Ga", 0.8077, 0.3483, 0.9365], ["Ge", 0.7494, 0.5784, 0.3839], ["O", 0.6934, 0.3543, 0.8139], ["O", 0.9621, 0.2974, 0.8919], ["O", 0.2873, 0.3719, 0.1822], ["Ge", 0.3499, 0.4841, 0.2725], ["O", 0.7869, 0.6848, 0.7957], ["O", 0.7695, 0.9558, 0.9944], ["Ga", 0.5643, 0.9635, 0.7146], ["Ga", 0.3397, 0.3181, 0.996], ["Ga", 0.2913, 0.9655, 0.3794], ["O", 0.1859, 0.3158, 0.942], ["O", 0.7826, 0.9846, 0.5629], ["O", 0.7339, 0.2391, 0.2539], ["O", 0.1504, 0.545, 0.0212], ["O", 0.1477, 0.2888, 0.7027], ["O", 0.5507, 0.3602, 0.1747], ["Ga", 0.4452, 0.5004, 0.5675], ["Ga", 0.8336, 0.8389, 0.5011], ["Ga", 0.3637, 0.8495, 0.072], ["Ge", 0.1626, 0.6803, 0.7296], ["O", 0.5684, 0.5854, 0.6895], ["O", 0.0074, 0.1932, 0.2654], ["O", 0.5497, 0.0651, 0.8795], ["Ge", 0.8889, 0.3858, 0.5508], ["O", 0.0319, 0.7266, 0.8046], ["O", 0.6124, 0.5067, 0.3701], ["O", 0.1683, 0.8522, 0.694], ["O", 0.0251, 0.3772, 0.143], ["O", 0.8002, 0.4009, 0.0951], ["O", 0.0855, 0.5252, 0.7636], ["O", 0.0059, 0.0401, 0.6913], ["Ga", 0.8001, 0.0109, 0.1535], ["Ga", 0.874, 0.77, 0.2083], ["Ga", 0.6748, 0.4616, 0.6981], ["Ga", 0.1626, 0.6421, 0.1534], ["O", 0.8064, 0.1174, 0.7846], ["O", 0.224, 0.5802, 0.302], ["O", 0.332, 0.9966, 0.9997], ["O", 0.4252, 0.1936, 0.0719], ["O", 0.9161, 0.904, 0.8467], ["O", 0.8787, 0.1424, 0.0842], ["O", 0.507, 0.8168, 0.337], ["Ga", 0.2708, 0.9767, 0.6406], ["Ga", 0.145, 0.4457, 0.6338], ["O", 0.5276, 0.8402, 0.072], ["O", 0.1916, 0.1559, 0.1299], ["Ga", 0.3584, 0.2471, 0.4079], ["Ge", 0.8755, 0.1005, 0.6167], ["Ga", 0.6588, 0.1873, 0.8215], ["Ga", 0.7958, 0.566, 0.0681], ["Ge", 0.3042, 0.2644, 0.7041], ["Ge", 0.3319, 0.0873, 0.1494], ["O", 0.3783, 0.4184, 0.4123], ["O", 0.0472, 0.7372, 0.1987]]}, "structure_after_r2scan": {"lattice_angstrom": [[11.531, -0.195, 0.135], [-0.195, 11.184, -0.059], [0.135, -0.059, 11.105]], "sites_fractional": [["O", 0.2865, 0.6697, 0.8167], ["Ga", 0.1383, 0.288, 0.224], ["O", 0.6199, 0.0455, 0.1476], ["O", 0.7346, 0.867, 0.2246], ["Ga", 0.8824, 0.2826, 0.1896], ["O", 0.8111, 0.624, 0.2462], ["Ga", 0.8901, 0.0637, 0.913], ["O", 0.6514, 0.5724, 0.0153], ["O", 0.0413, 0.4121, 0.5281], ["Ga", 0.2898, 0.5856, 0.954], ["O", 0.3768, 0.2073, 0.5753], ["O", 0.1996, 0.0492, 0.5097], ["O", 0.449, 0.5715, 0.2069], ["O", 0.5317, 0.2395, 0.4006], ["O", 0.2869, 0.7069, 0.0737], ["O", 0.4033, 0.6485, 0.5043], ["O", 0.9406, 0.9355, 0.1423], ["O", 0.4008, 0.4725, 0.9788], ["Ga", 0.5424, 0.2273, 0.5615], ["Ga", 0.6032, 0.942, 0.9572], ["O", 0.7012, 0.2231, 0.9802], ["O", 0.6046, 0.1277, 0.665], ["O", 0.3202, 0.9336, 0.2056], ["O", 0.2455, 0.1094, 0.7695], ["O", 0.1186, 0.997, 0.311], ["Ga", 0.6274, 0.3542, 0.324], ["Ge", 0.0219, 0.8965, 0.7158], ["O", 0.8945, 0.5093, 0.927], ["Ga", 0.6513, 0.731, 0.7051], ["Ga", 0.0998, 0.1895, 0.8367], ["O", 0.4092, 0.97, 0.7356], ["Ga", 0.9208, 0.5845, 0.7815], ["O", 0.1731, 0.6175, 0.5898], ["Ga", 0.2509, 0.6639, 0.4526], ["Ga", 0.6249, 0.2122, 0.125], ["O", 0.3542, 0.1163, 0.3061], ["O", 0.862, 0.7179, 0.0443], ["Ga", 0.0534, 0.4112, 0.9762], ["O", 0.1817, 0.2518, 0.3863], ["Ge", 0.0887, 0.1188, 0.4161], ["O", 0.0466, 0.0788, 0.9524], ["O", 0.5631, 0.3858, 0.6004], ["O", 0.9841, 0.8417, 0.575], ["Ga", 0.0329, 0.0716, 0.128], ["O", 0.7614, 0.6934, 0.5035], ["Ga", 0.0635, 0.8435, 0.3524], ["O", 0.8353, 0.4954, 0.6603], ["Ga", 0.8249, 0.7999, 0.9123], ["O", 0.3795, 0.926, 0.508], ["Ga", 0.3852, 0.0803, 0.8634], ["Ga", 0.5805, 0.8857, 0.2137], ["O", 0.8282, 0.2566, 0.5977], ["O", 0.9078, 0.8395, 0.3616], ["O", 0.9543, 0.1058, 0.4837], ["O", 0.5908, 0.834, 0.5881], ["Ga", 0.5314, 0.4987, 0.0858], ["Ga", 0.4785, 0.8007, 0.4793], ["O", 0.4006, 0.2567, 0.8325], ["O", 0.3193, 0.4295, 0.6582], ["O", 0.8389, 0.4455, 0.4155], ["O", 0.6193, 0.8599, 0.8093], ["O", 0.2067, 0.8078, 0.4051], ["Ga", 0.8125, 0.3505, 0.9341], ["Ge", 0.7619, 0.5804, 0.391], ["O", 0.6959, 0.3558, 0.8123], ["O", 0.9634, 0.2955, 0.8882], ["O", 0.2805, 0.3699, 0.1801], ["Ge", 0.3452, 0.4809, 0.2731], ["O", 0.7852, 0.6938, 0.7881], ["O", 0.7615, 0.9446, 0.981], ["Ga", 0.5642, 0.9651, 0.6921], ["Ga", 0.334, 0.3178, 0.9956], ["Ga", 0.2874, 0.9649, 0.3768], ["O", 0.186, 0.3139, 0.9361], ["O", 0.7839, 0.9779, 0.5924], ["O", 0.7337, 0.2452, 0.2606], ["O", 0.1446, 0.5455, 0.0261], ["O", 0.1521, 0.2856, 0.6978], ["O", 0.5541, 0.3549, 0.171], ["Ga", 0.4499, 0.504, 0.5752], ["Ga", 0.8391, 0.8468, 0.5098], ["Ga", 0.3601, 0.8494, 0.069], ["Ge", 0.1586, 0.6819, 0.7389], ["O", 0.572, 0.5883, 0.6857], ["O", 0.0019, 0.1842, 0.2679], ["O", 0.5494, 0.0733, 0.8856], ["Ge", 0.8951, 0.3912, 0.5496], ["O", 0.0173, 0.7267, 0.7796], ["O", 0.6249, 0.5075, 0.3833], ["O", 0.1752, 0.8616, 0.7106], ["O", 0.0263, 0.3691, 0.1425], ["O", 0.8069, 0.4001, 0.0996], ["O", 0.0846, 0.5237, 0.7762], ["O", 0.0128, 0.0659, 0.7073], ["Ga", 0.7893, 0.003, 0.1448], ["Ga", 0.8815, 0.7811, 0.2026], ["Ga", 0.672, 0.4632, 0.6983], ["Ga", 0.1578, 0.6421, 0.1631], ["O", 0.8065, 0.1215, 0.7871], ["O", 0.2247, 0.5763, 0.3071], ["O", 0.3257, 0.9914, 0.994], ["O", 0.4122, 0.1929, 0.0652], ["O", 0.9224, 0.9099, 0.8393], ["O", 0.8725, 0.1389, 0.0855], ["O", 0.4917, 0.8133, 0.3211], ["Ga", 0.278, 0.9829, 0.6405], ["Ga", 0.1483, 0.4448, 0.6434], ["O", 0.5199, 0.8419, 0.0602], ["O", 0.1837, 0.1474, 0.1328], ["Ga", 0.3516, 0.2464, 0.4089], ["Ge", 0.8778, 0.1049, 0.6281], ["Ga", 0.6597, 0.1883, 0.8202], ["Ga", 0.7968, 0.5642, 0.0747], ["Ge", 0.3047, 0.2669, 0.7079], ["Ge", 0.3222, 0.0857, 0.145], ["O", 0.3746, 0.4162, 0.413], ["O", 0.048, 0.7345, 0.2214]]}, "run_times": ["r²SCAN and HSE06 on the channel's crystal in our DFT code (8 atoms): 26 s on 16 vCPUs (Intel Xeon).", "melt, quench and vibrations of the glass with PET-MAD, 6 runs (117 atoms): 2,057 to 2,194 s each on 4 vCPUs (AMD EPYC).", "r²SCAN relaxation of the glass in our DFT code, 6 runs (117 atoms): 357 to 441 s each on 16 vCPUs (Intel Xeon).", "levels of the glass in our DFT code, once with HSE06 and twice with dielectric-dependent PBE0, 6 runs (117 atoms): 506 to 1,132 s each on 16 vCPUs (Intel Xeon).", "melt and quench of the insulator on the channel with PET-MAD, 10 runs (234 atoms): 721 to 1,698 s each on 16 vCPUs (AMD EPYC, Intel Xeon).", "r²SCAN relaxation of the stack in our DFT code, 10 runs (234 atoms): 121 to 409 s each on 16 vCPUs (AMD EPYC, Intel Xeon)."]}